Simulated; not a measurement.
{"formula": "Na2Al2SnS6", "space_group": "C2/m", "property": "Mössbauer parameters", "of": {"nucleus": "119Sn"}, "method": {"name": "r²SCAN", "program": "dft", "known_error": "In our tests its isomer shifts missed 27 measured ones by 0.12 mm/s on average, and its splittings were typically a quarter off, and too large for tin(II)."}, "notes": ["The parameters are for atoms at rest. Velocities are for the γ ray of 23.87 keV. The splitting has the sign of eQVzz, for the excited level's tabulated quadrupole moment Q of −132 mb (Stone, IAEA, INDC(NDS)-0833, 2021).", "The isomer shift is against CaSnO₃ or SnO₂, from the density at the nucleus by a straight line that is fitted to the measured shifts of 27 sites. How well it ranks similar crystals hasn't been tested.", "Spin–orbit coupling is left out, which can move the gradients at and beside Sn. In our tests it moved some heavy elements' by next to nothing, and Bi's in Bi₂Se₃ by over half.", "The remaining notes are on the crystal's structure and ground state.", "The gap in r²SCAN is typically 20 to 30% too narrow, by our tests."], "structure": {"cell": {"a": 6.175, "b": 10.771, "c": 7.042, "beta": 106.55}, "sites": [["Na", "4g", 0, 0.1632, 0], ["Al", "4h", 0, 0.331, 0.5], ["Sn", "2c", 0, 0, 0.5], ["S", "4i", 0.2799, 0, 0.2982], ["S", "8j", 0.2381, 0.174, 0.7036]], "relaxed_in": "r²SCAN", "starting_structure": "a calculated one from the Alexandria database"}, "values": {"sites": {"Sn": {"isomer_shift_mm_per_s": 1.03, "quadrupole_splitting_mm_per_s": 0.34, "Vzz_1e21_V_per_m2": -4.03, "asymmetry": 0.18, "Vzz_axis": "towards a neighbouring S"}}}, "ground_state": {"method": "r²SCAN", "program": "dft", "energy_above_hull_meV_per_atom": 18, "magnetic_order": "none"}, "notes_on_the_results": {"notes": ["By Löwdin's projections, Sn's valence shell holds 1.13 s and 1.97 p electrons, of which the p orbital along the axis of Vzz holds 0.67 electrons, and the two across it 0.65 each on average. These counts move charge from anions to cations, so they compare only between sites with like neighbours, and to about 0.03 electron. In our tests an imbalance of under 0.2 electron followed the gradient poorly. In a few test crystals an s electron was worth about +3.6 mm/s of shift, and a p electron −0.4."]}, "run_times": {"this_property": ["r²SCAN single point with electric field gradients (11 atoms, 180 k-points): 22 s on 4 vCPUs (Intel Xeon).", "r²SCAN single point (11 atoms, 180 k-points): 33 s on 4 vCPUs (Intel Xeon).", "Together these used 3.7 vCPU-minutes."]}}